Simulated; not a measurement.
{"formula": "BaAg4Al9", "space_group": "I4/mcm", "property": "electric field gradients and quadrupole couplings", "method": {"name": "r²SCAN", "program": "dft", "known_error": "In our tests on 74 crystals, 83 quadrupole couplings of various elements lay typically 10% from the measured ones, and within 25% four times in five, though small ones can be far off."}, "notes": ["The gradients are for atoms at rest. Vzz is the tensor's principal value of largest size. A coupling is the size of eQVzz/h, for the isotope's tabulated quadrupole moment Q (Stone, IAEA, INDC(NDS)-0833, 2021). A site's number counts its element's sites in the structure's order."], "caution": "Some of these results are doubtful; see the notes after them.", "structure": {"cell": {"a": 8.95, "c": 13.128}, "sites": [["Ba", "4a", 0, 0, 0.25], ["Ag", "16l", 0.1739, 0.6739, 0.1238], ["Al", "4d", 0, 0.5, 0], ["Al", "16k", 0.0666, 0.2042, 0], ["Al", "16l", 0.1215, 0.6215, 0.3233]], "relaxed_in": "r²SCAN", "starting_structure": "a calculated one from the Alexandria database"}, "values": {"sites": {"Ba": {"Vzz_1e21_V_per_m2": 1.66, "asymmetry": 0.0, "isotope": "137Ba", "quadrupole_coupling_size_MHz": 9.46, "highest_NQR_line_MHz": 4.73}, "Ag": {"Vzz_1e21_V_per_m2": -3.38, "asymmetry": 0.84}, "Al1": {"Vzz_1e21_V_per_m2": -1.08, "asymmetry": 0.0, "Vzz_axis": "at right angles to c", "isotope": "27Al", "quadrupole_coupling_size_MHz": 3.84, "highest_NQR_line_MHz": 1.15}, "Al2": {"Vzz_1e21_V_per_m2": -0.88, "asymmetry": 0.06, "Vzz_axis": "at right angles to c (towards a neighbouring Al)", "isotope": "27Al", "quadrupole_coupling_size_MHz": 3.1, "highest_NQR_line_MHz": 0.931}, "Al3": {"Vzz_1e21_V_per_m2": -0.4, "asymmetry": 0.25, "Vzz_axis": "at 47° to its shortest bond (to Ag)", "isotope": "27Al", "quadrupole_coupling_size_MHz": 1.4, "highest_NQR_line_MHz": 0.415}}}, "ground_state": {"method": "r²SCAN", "program": "dft", "energy_above_hull_meV_per_atom": 5, "magnetic_order": "none"}, "notes_on_the_results": {"notes": ["At Al1, a coarser mesh of k-points changes the gradient by 9%.", "At Al3, a coarser mesh of k-points changes the gradient by 18%.", "By Löwdin's projections, Al1's p orbital along the axis of Vzz holds 0.75 electrons, and the two across it 0.81 each on average; Al2's p orbital along the axis of Vzz holds 0.74 electrons, and the two across it 0.78 each on average; Al3's p orbital along the axis of Vzz holds 0.74 electrons, and the two across it 0.78 each on average. These counts move charge from anions to cations, so they compare only between sites with like neighbours, and to about 0.03 electron. In our tests an imbalance of under 0.2 electron followed the gradient poorly.", "At Ba and Ag, a coarser mesh of k-points may change the gradient by up to a quarter, or by 0.04 × 10²¹ V/m² where it is small.", "Where the asymmetry is near 1, Vzz's sign and axis say little."]}, "run_times": {"this_property": ["r²SCAN single point with electric field gradients, 2 runs (28 atoms): 8 s (5×5×5 k-mesh) and 11 s (200 k-points) on 16 vCPUs (AMD EPYC).", "r²SCAN single point (28 atoms, 200 k-points): 21 s on 16 vCPUs (AMD EPYC).", "Together these used 11 vCPU-minutes."]}}